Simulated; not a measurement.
{"material": "amorphous Si₈₅Sr₁₅ oxynitride with 62% N", "family": "silicate glasses and oxynitrides", "design": {"base": "Si", "second": "Sr", "second_percent": 15, "third": null, "third_percent": 0, "fourth": null, "fourth_percent": 0, "nitrogen": 62}, "nominal_atomic_percent": {"N": 36.3, "O": 22.25, "Si": 35.24, "Sr": 6.22}, "method": "One cell of this glass, which learned potentials quenched from the melt and DFT then relaxed. One cell's values scatter about the glass's. Springs kept the hot anions from pairing. So fast a quench leaves more disorder than a real glass has, and the composition may really crystallise or unmix. VASP then calculated the cells in r²SCAN+rVV10 at one k-point, without spin. A cell counts as relaxed if no force is over 0.15 eV/Å. A learned potential proposes how the ions follow a strain or a field, and directions in which it slides are pinned. That can leave one cell's modulus a fifth too high. The moduli are Voigt's averages, an upper bound. Neighbours are counted within 1.32 times the cation's usual distance to its three nearest anions, and their means are over the cations. The mean bond length averages each kind of bond's median. The formation energy is from the elements' crystals and molecules, whose runs had their own cutoff and k-meshes, with no correction. The electrons' responses are plain r²SCAN's. The spectrum is of independent electrons on a finer mesh, with the empty bands raised by HSE06's shift. Tauc's line is fitted where α is 30,000 to 200,000 per cm, and no gap is given where it ends well below the cells' lowest transitions. The index is at 633 nm, from ε∞ in a finite field, with that spectrum's dispersion.", "check_against_measurements": {"summary": "Against measurements on dense films and bulk glasses of oxides and oxynitrides, this method's mean error, and its root-mean-square error in a change, were: density 1% low and 5% (45 cases); Young's modulus 18% low and 21% (29 cases); index 1% high and 3% (34 cases); dielectric constant κ 3% low and 37% (76 cases); Tauc gap 13% low and 23% (31 cases, and 1 with no value). Over amorphous materials of all sorts, they were 1% high and 2% for 50 bond lengths, and 1% high and 13% for 53 coordination numbers. No formation energy or thermal conductivity was compared.", "properties": {"density": {"bar": "met", "least_change_taken_as_resolved": "12%"}, "Young's modulus": {"bar": "missed, with an error in a change of 21% (23% among films), against a bar of 11% and 64% for predicting no change", "least_change_taken_as_resolved": "26%"}, "refractive index": {"bar": "missed, with an error in a change of 4.1% among films, against a bar of 3.5% and 19% for predicting no change", "least_change_taken_as_resolved": "7%"}, "dielectric constant κ": {"bar": "missed, with an error in a change of 37% (45% among films), against a bar of 15% and 90% for predicting no change", "least_change_taken_as_resolved": "45%"}, "Tauc gap": {"bar": "missed, with an error in a change of 23%, against a bar of 9% and 39% for predicting no change", "least_change_taken_as_resolved": "26%"}, "mean bond length": {"bar": "missed, with an error in a change of 2.7% among films, against a bar of 2% and 22% for predicting no change", "least_change_taken_as_resolved": "4%"}, "mean coordination number": {"bar": "missed, with an error in a change of 13% (15% among films), against a bar of 10% and 69% for predicting no change", "least_change_taken_as_resolved": "17%"}}}, "atoms_in_the_cell": {"N": 36, "O": 23, "Si": 35, "Sr": 7}, "density_g_per_cm3": 3.159, "youngs_modulus_gpa": 127.424, "mean_coordination": 4.595, "mean_bond_length_angstrom": 2.008, "formation_energy_ev_per_atom": -1.815, "bulk_modulus_gpa": 98.883, "shear_modulus_gpa": 49.572, "failures": [], "structure_from_the_learned_potential": {"cubic_cell_side_angstrom": 10.922, "positions_angstrom": {"N": [[1.091, 9.789, 2.607], [5.822, 8.498, 9.03], [9.184, 4.021, 6.748], [2.325, 3.689, 4.626], [10.037, 5.153, 0.3], [1.409, 1.29, 3.092], [9.456, 0.633, 2.756], [2.796, 8.519, 6.375], [10.205, 7.931, 4.157], [8.845, 6.968, 6.773], [2.734, 6.245, 8.143], [1.079, 4.135, 2.237], [1.968, 5.226, 0.144], [6.038, 1.948, 2.403], [3.599, 3.252, 1.774], [8.37, 5.986, 2.183], [6.648, 5.159, 6.792], [4.607, 7.415, 4.643], [7.115, 4.277, 0.796], [3.352, 1.457, 5.92], [5.289, 3.424, 4.698], [10.638, 0.85, 0.694], [0.182, 6.845, 2.125], [9.277, 3.145, 2.009], [3.426, 10.14, 4.313], [9.755, 5.48, 4.552], [7.853, 1.418, 0.401], [10.348, 3.296, 9.157], [5.112, 10.572, 7.019], [10.579, 2.785, 4.541], [5.989, 0.665, 4.847], [8.044, 2.586, 4.515], [3.657, 0.266, 1.622], [3.681, 10.344, 9.618], [6.2, 2.31, 7.088], [2.112, 3.654, 8.714]], "O": [[4.136, 3.998, 6.729], [7.787, 10.875, 6.977], [0.845, 1.065, 9.038], [1.596, 2.487, 0.055], [9.252, 0.007, 9.504], [9.652, 0.196, 5.129], [6.375, 0.2, 9.324], [7.136, 8.24, 3.529], [2.826, 8.751, 0.349], [2.163, 7.714, 3.777], [5.441, 9.318, 0.721], [8.031, 2.207, 8.817], [0.702, 9.802, 10.335], [0.332, 5.808, 8.997], [1.54, 8.543, 8.574], [9.954, 1.484, 7.192], [6.304, 6.834, 0.255], [0.608, 6.93, 6.433], [5.743, 6.091, 2.66], [7.895, 8.916, 10.92], [10.259, 9.764, 7.251], [5.305, 2.128, 0.093], [8.603, 5.428, 8.913]], "Si": [[3.668, 3.028, 5.394], [10.008, 4.922, 9.573], [9.407, 1.531, 4.209], [2.191, 9.296, 9.842], [0.181, 0.304, 2.278], [7.822, 0.864, 9.698], [10.785, 0.226, 10.087], [1.96, 5.278, 9.277], [5.24, 10.022, 8.657], [8.227, 5.466, 7.231], [5.906, 7.338, 3.707], [6.693, 2.611, 0.924], [9.67, 6.545, 3.16], [1.145, 2.997, 3.61], [4.466, 1.874, 1.559], [0.71, 8.163, 3.141], [1.01, 2.669, 9.466], [10.039, 6.966, 5.625], [3.273, 8.439, 4.799], [8.803, 4.519, 1.316], [9.273, 2.748, 7.928], [2.205, 3.652, 1.001], [5.811, 3.776, 6.392], [6.349, 2.22, 4.092], [9.367, 0.021, 6.708], [3.976, 9.957, 0.429], [1.935, 7.482, 7.344], [6.429, 0.768, 6.563], [9.265, 3.855, 4.995], [6.434, 8.371, 10.591], [0.568, 5.458, 1.198], [9.281, 1.675, 1.34], [6.821, 5.859, 1.422], [2.524, 10.846, 2.974], [4.378, 0.213, 5.457]], "Sr": [[9.42, 8.224, 8.934], [7.29, 10.196, 2.242], [1.458, 10.735, 6.552], [3.43, 5.385, 3.204], [5.0, 6.927, 7.251], [4.242, 2.187, 8.611], [1.029, 4.443, 6.588]]}}, "structure_relaxed_by_dft": {"cubic_cell_side_angstrom": 10.907, "positions_angstrom": {"N": [[1.085, 9.779, 2.6], [5.811, 8.49, 9.026], [9.165, 4.014, 6.739], [2.315, 3.694, 4.628], [10.034, 5.156, 0.291], [1.401, 1.294, 3.087], [9.439, 0.637, 2.743], [2.791, 8.517, 6.374], [10.181, 7.925, 4.149], [8.831, 6.969, 6.777], [2.742, 6.229, 8.116], [1.084, 4.138, 2.234], [1.98, 5.216, 0.137], [6.03, 1.953, 2.394], [3.598, 3.253, 1.797], [8.362, 5.974, 2.171], [6.634, 5.158, 6.779], [4.596, 7.404, 4.642], [7.104, 4.272, 0.778], [3.339, 1.451, 5.877], [5.279, 3.423, 4.695], [10.623, 0.853, 0.679], [0.181, 6.842, 2.116], [9.28, 3.148, 1.993], [3.421, 10.121, 4.302], [9.722, 5.482, 4.553], [7.837, 1.414, 0.397], [10.345, 3.282, 9.145], [5.104, 10.55, 6.999], [10.561, 2.789, 4.53], [5.987, 0.67, 4.836], [8.033, 2.593, 4.491], [3.647, 0.276, 1.622], [3.668, 10.326, 9.605], [6.196, 2.306, 7.088], [2.118, 3.64, 8.697]], "O": [[4.126, 3.983, 6.731], [7.783, 10.854, 6.97], [0.856, 1.048, 9.022], [1.62, 2.475, 0.056], [9.231, 10.9, 9.486], [9.635, 0.19, 5.11], [6.356, 0.212, 9.3], [7.127, 8.228, 3.525], [2.817, 8.745, 0.368], [2.149, 7.702, 3.78], [5.432, 9.311, 0.733], [8.026, 2.206, 8.807], [0.684, 9.767, 10.321], [0.344, 5.791, 8.967], [1.545, 8.51, 8.577], [9.947, 1.474, 7.179], [6.27, 6.828, 0.274], [0.613, 6.922, 6.412], [5.743, 6.056, 2.68], [7.89, 8.893, 0.015], [10.26, 9.739, 7.241], [5.278, 2.129, 0.084], [8.594, 5.412, 8.901]], "Si": [[3.662, 3.03, 5.384], [10.004, 4.913, 9.554], [9.395, 1.532, 4.196], [2.186, 9.28, 9.836], [0.177, 0.309, 2.268], [7.808, 0.862, 9.683], [10.766, 0.212, 10.067], [1.976, 5.265, 9.256], [5.231, 10.01, 8.64], [8.214, 5.464, 7.225], [5.905, 7.311, 3.72], [6.677, 2.608, 0.909], [9.652, 6.538, 3.156], [1.141, 2.997, 3.606], [4.455, 1.875, 1.558], [0.7, 8.157, 3.134], [1.02, 2.656, 9.454], [10.017, 6.969, 5.623], [3.262, 8.431, 4.795], [8.795, 4.514, 1.291], [9.267, 2.744, 7.916], [2.212, 3.651, 1.003], [5.801, 3.77, 6.388], [6.343, 2.227, 4.081], [9.362, 0.009, 6.69], [3.97, 9.955, 0.433], [1.934, 7.469, 7.332], [6.426, 0.765, 6.553], [9.245, 3.855, 4.988], [6.419, 8.358, 10.586], [0.58, 5.459, 1.189], [9.268, 1.678, 1.327], [6.811, 5.847, 1.428], [2.514, 10.835, 2.975], [4.38, 0.207, 5.437]], "Sr": [[9.409, 8.209, 8.94], [7.275, 10.191, 2.251], [1.486, 10.736, 6.606], [3.413, 5.384, 3.214], [4.998, 6.931, 7.24], [4.233, 2.17, 8.599], [1.019, 4.443, 6.578]]}}, "run_times": ["melt and quench on the learned potential PET-MAD-S 1.6 (with VASP's single points, to correct its pressure), 6 runs (99 to 101 atoms): 4,433 to 7,706 s each on 4 vCPUs (AMD EPYC, Intel Xeon).", "r²SCAN+rVV10 relaxation in VASP, 6 runs (99 to 101 atoms): 274 to 1,315 s each on 16 vCPUs (AMD EPYC, Intel Xeon).", "r²SCAN response to a field in VASP, 4 runs (99 atoms): 611 to 1,032 s each on 16 vCPUs (AMD EPYC, Intel Xeon).", "r²SCAN+rVV10 force constants in VASP, 4 runs (99 atoms): 481 to 668 s each on 16 vCPUs (AMD EPYC, Intel Xeon).", "r²SCAN+rVV10 elastic constants in VASP, 6 runs (99 to 101 atoms): 609 to 960 s each on 16 vCPUs (AMD EPYC, Intel Xeon).", "HSE06 levels in VASP, 4 runs (99 atoms): 109 to 138 s each on 16 vCPUs (AMD EPYC, Intel Xeon).", "r²SCAN optical spectrum in VASP, 4 runs (99 atoms): 340 to 716 s each on 16 vCPUs (AMD EPYC, Intel Xeon)."]}